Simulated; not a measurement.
{"formula": "HfRu2IrB", "space_group": "P4/mmm", "property": "Bader charges", "method": {"name": "r²SCAN, with Bader's analysis of the density", "program": "our DFT code", "known_error": "In our tests on over 100 crystals, our DFT code's and VASP's mean charges of an element differed by 0.01 e in the median, and by about 0.3 e at most, in perchlorates, where our DFT code's match a calculation with all the electrons."}, "notes": ["A Bader charge is not an oxidation state: in a salt it's usually smaller, and in an alloy it also counts how the atoms share the space.", "Our own script averages the atoms' charges, and gives any maximum of the density on a bond between two like atoms of a non-metal or metalloid to those atoms.", "Electrons between the atoms, as in an electride, count as an atom's unless the density has a maximum there.", "The values leave out spin–orbit coupling."], "values": {"mean_charges_e": {"Hf": 1.88, "Ru": -0.4, "Ir": -0.97, "B": -0.12}, "mean_basin_volumes_Å3": {"Hf": 12.4, "Ru": 16.0, "Ir": 18.5, "B": 5.8}}, "structure": {"cell": {"a": 4.11, "c": 4.07}, "sites": [["Hf", "1a", 0, 0, 0], ["Ru", "2e", 0, 0.5, 0.5], ["Ir", "1c", 0.5, 0.5, 0], ["B", "1d", 0.5, 0.5, 0.5]], "relaxed_in": "r²SCAN", "starting_structure": "a calculated one from the Alexandria database"}, "ground_state": {"method": "r²SCAN", "program": "our DFT code", "energy_above_hull_meV_per_atom": 4, "magnetic_order": "none"}, "run_times": {"this_property": ["Our DFT code, r²SCAN single point with Bader charges (5 atoms, 1,296 k-points): 24 s on 4 vCPUs (AMD EPYC)."]}}